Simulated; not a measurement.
{"formula": "La4SeS5", "space_group": "Immm", "property": "Bader charges", "method": {"name": "r²SCAN+rVV10, with Bader's analysis of the density", "program": "our DFT code", "known_error": "In our tests on over 100 crystals, our DFT code's and VASP's mean charges of an element differed by 0.01 e in the median, and by about 0.3 e at most, in perchlorates, where our DFT code's match a calculation with all the electrons."}, "notes": ["Sites are numbered by element in the order of the structure's list, and are given only where an element's atoms differ by 0.05 e or more.", "A Bader charge is not an oxidation state: in a salt it's usually smaller, and in an alloy it also counts how the atoms share the space.", "Our own script averages the atoms' charges, and gives any maximum of the density on a bond between two like atoms of a non-metal or metalloid to those atoms.", "The remaining notes are on the crystal's structure and ground state.", "The gap in r²SCAN+rVV10 is typically 20 to 30% too narrow, by our tests."], "structure": {"cell": {"a": 4.342, "b": 7.987, "c": 16.594}, "sites": [["La", "4g", 0, 0.2378, 0], ["La", "4i", 0, 0, 0.2885], ["Se", "2c", 0.5, 0.5, 0], ["S", "2b", 0, 0.5, 0.5], ["S", "8l", 0, 0.2698, 0.1679]], "relaxed_in": "r²SCAN+rVV10", "starting_structure": "a calculated one from the Alexandria database"}, "values": {"mean_charges_e": {"La": 1.92, "Se": -1.27, "S": -1.28}, "charges_of_unlike_sites_e": {"La1": 1.89, "La2": 1.96}, "mean_basin_volumes_Å3": {"La": 21.8, "Se": 33.6, "S": 33.3}}, "ground_state": {"method": "r²SCAN+rVV10", "program": "our DFT code", "energy_above_hull_meV_per_atom": 107, "magnetic_order": "none"}, "run_times": {"this_property": ["Our DFT code, r²SCAN+rVV10 single point with Bader charges (10 atoms, 135 k-points): 51 s on 4 vCPUs (AMD EPYC)."]}}